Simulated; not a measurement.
{"formula": "Cu2ZnGeTe4", "space_group": "I-4", "property": "point defect", "of": {"defect": "Ge on Zn's site"}, "method": {"name": "r²SCAN+rVV10 supercell at one k-point, searched from several starting structures in PBEsol, corrected for its size, and set against HSE06's band edges", "program": "VASP 6.6.1, with our DFT code for the band edges and the permittivity, and pydefect 0.10.1 for the correction", "known_error": "This sort of defect wasn't checked systematically, but donors' levels deeper than 0.1 eV were 0.4 eV from measured ones on average, and anion vacancies' 0.6 eV; formation energies were 0.5 eV off for Schottky and Frenkel pairs, nearly all in halides, and a like calculation of neutral oxygen vacancies was 0.8 eV off; those tests had no host whose gap r²SCAN closes."}, "notes": ["Charges from +2 to 0 were calculated, in a supercell of 48 atoms whose images lie 11.2 Å apart. There, at one mean-value k-point, away from Γ, VASP relaxed nine defect structures with PBEsol, and then, with r²SCAN+rVV10, the best at each charge that the defect held. A relaxation stops, often at its first step in the second functional, once it is predicted to gain under 4 meV more in the first or 8 meV in the second, and that gain is counted. One that runs out of steps may have up to 50 meV left. The size correction (after Kumagai and Oba) uses a static permittivity of 14.5 to 14.8 by axis, from our DFT code's perturbation theory with r²SCAN. That functional gives this crystal a direct gap of only 0.22 eV, so the permittivity is a rough one, from a coarse k-mesh that avoids the points of high symmetry.", "The remaining notes are on the crystal's structure and ground state.", "r²SCAN+rVV10 puts Cu's and Ag's filled d levels too high, so such a compound's gap is typically 0.6 to 1.1 eV too narrow, and can close."], "caution": "Some of these results are doubtful; see the notes after them.", "values": {"host_band_gap_eV": 0.55, "stable_charges": [2, 1, 0], "further_charges_may_be_stable": true, "transition_levels": [{"charges": "+2/+1", "above_valence_band_eV": 0.25, "below_conduction_band_eV": 0.29}, {"charges": "+1/0", "above_valence_band_eV": 0.53, "below_conduction_band_eV": 0.02}], "formation_energy_with_fermi_level_at_valence_band_top_eV": {"+2": 0.42, "+1": 0.68, "0": 1.2}, "formation_energy_with_fermi_level_in_mid_gap_eV": 0.95, "growth_for_these_energies": {"favours_the_defect": "most", "chemical_potentials_from_elements_at_0_K_eV": {"Ge": 0.0, "Zn": -0.93}, "in_equilibrium_with": ["the phases into which the crystal would decompose, in its place", "solid GeTe from Alexandria", "solid Cu₃GeTe₄ (structure by analogy)"]}, "unpaired_electrons": {"+2": 0, "+1": 1, "0": 0}, "capture_of_a_carrier": {"charge_before": 2, "captures": "electron", "zero_phonon_line_eV": 0.29, "relaxation_energy_eV": 0.11, "mean_phonon_energy_meV": 16, "huang_rhys_factor": 7.0, "classical_barrier_to_nonradiative_capture_eV": 0.07, "emission_peak_if_radiative_eV": 0.18, "emission_width_at_300_K_eV": 0.18}}, "structure": {"cell": {"a": 5.991, "c": 11.923}, "sites": [["Cu", "2a", 0, 0, 0], ["Cu", "2c", 0, 0.5, 0.25], ["Zn", "2b", 0, 0, 0.5], ["Ge", "2d", 0, 0.5, 0.75], ["Te", "8g", 0.239, 0.2491, 0.1236]], "relaxed_in": "r²SCAN+rVV10", "starting_structure": "a calculated one from the Materials Project"}, "ground_state": {"method": "r²SCAN+rVV10", "program": "our DFT code", "energy_above_hull_meV_per_atom": 11, "magnetic_order": "none"}, "notes_on_the_results": {"notes": ["Aligned by the mean electrostatic potential, HSE06's valence-band top lies 0.38 eV below r²SCAN+rVV10's, and its conduction-band bottom 0.12 eV above r²SCAN+rVV10's, whose gap is 0.05 eV with the supercell's settings. Since its bands meet or nearly do, r²SCAN+rVV10's edges needn't be the same states as HSE06's, so whatever rests on them is rough. Spin–orbit coupling is left out, and may narrow that gap by up to a few tenths of an eV. Unless it is said below, a deep level stays put while those edges move, so its depth changes by that edge's shift.", "At a charge of +2, it has 4 Te at 2.68 Å, where Zn had 4 Te at 2.62 Å. At a charge of +1, with one unpaired electron and 66% of the atoms' spin on four Te and one Ge, it has 4 Te at 2.76 Å, where Zn had 4 Te at 2.62 Å. At a charge of 0, it has 4 Te at 2.78 to 2.87 Å, where Zn had 4 Te at 2.62 Å.", "These energies put the crystal 11 meV per atom above its competing phases of other formulas, which is within the functional's error, so it is taken as level with them, which narrows the chemical potentials' range or fixes them.", "At a charge of +2 the defect can capture an electron from the conduction-band bottom, which frees 0.29 eV. The atoms then move, by 2.5 amu^½ Å in mass-weighted distance, and give 0.11 eV to phonons, so the emission peaks at 0.18 eV. By the forces that set off that motion, the phonons' mean energy is 16 meV, and so the Huang–Rhys factor is 7.0. That makes the band 0.10 eV wide at half its height in the cold, and 0.18 eV at 300 K. The two states' parabolas cross 0.07 eV up, which is the classical barrier to capture without light. Any error in HSE06's gap passes into these energies. Stiff modes rule the phonons' mean energy, so the Huang–Rhys factor is a lower bound. In our tests in GaN, this method's emission peaks were 0.15 to 0.9 eV too low.", "No run was made at a negative charge, since the search stops where PBEsol shows no level of the defect's own for more electrons, so such a state isn't ruled out. That near the valence-band top, and at so high a charge, (+2/+1) may not lie in the gap at all, given the error of the correction for the cell's size. Not every starting structure settled in the search for a distortion that traps an electron at a charge of +2, so a lower state at a charge of +1 may have been missed.", "The level (+2/+1) lies inside r²SCAN's own valence band, and would leave the gap if it moved with that edge to HSE06's. Only the nearest neighbours are listed, so longer bonds may be left out."]}, "run_times": {"this_property": ["Our DFT code, r²SCAN single point, 2 runs (8 atoms): 10 s (4×4×4 k-mesh) and 24 s (432 k-points) on 4 vCPUs (AMD EPYC).", "Our DFT code, r²SCAN single point with band energies (8 atoms, 200 k-points, bands at 162 k-points): 18 s on 16 vCPUs (AMD EPYC).", "Our DFT code, r²SCAN single point with band energies, 3 runs (8 atoms): from 11 s (5×5×5 k-mesh, bands at 4 k-points) to 15 s (200 k-points, bands at 3 k-points) on 4 vCPUs (AMD EPYC), summing to 41 s.", "Our DFT code, HSE06 single point with band energies, 2 runs (8 atoms, 75 k-points, bands at 3 k-points): 68 to 72 s each on 16 vCPUs (AMD EPYC).", "Our DFT code, HSE06 single point (8 atoms, 75 k-points): 43 s on 16 vCPUs (AMD EPYC).", "Our DFT code, r²SCAN DFPT permittivity and Born charges with their ground state (8 atoms, 4×4×4 k-mesh): 3.2 min on 16 vCPUs (AMD EPYC).", "Our DFT code, r²SCAN DFPT Γ-point phonons with their ground state (8 atoms, 4×4×4 k-mesh): 11 min on 16 vCPUs (AMD EPYC).", "pydefect, finite-size charge corrections, 8 runs: 2 to 3 s each on 4 vCPUs (AMD EPYC), summing to 18 s.", "Its runs, timed or not, include those on the perfect crystal, and any on an element, but not those behind its hull of competing phases."]}}